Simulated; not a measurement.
{"step": "Al(N(CH3)2)2(Cp)* → Al(N(CH3)2)2* + (Cp)*", "abbreviations": {"Cp": "cyclopentadienyl, C5H5"}, "face": "θ-CuAl₂(101)", "about": "Part of a network of reactions for the thermal atomic layer deposition of CuAl2 on itself. The slab was cut from the crystal at rev-vdW-DF2's lattice (a = 6.044, c = 4.870 Å), and is 6.3 Å thick, with its lowest 42% of atoms held and Al and Cu outermost. In rev-vdW-DF2 its surface energy is 20% above that of the lowest face that was tried, (001), at chemical potentials midway between those of the film's equilibria with its two neighbouring solids. In rev-vdW-DF2's tests of this slab with Cl, CO and an adatom, a finer k-mesh than the energies' moved an energy of adsorption by up to 0.03 eV (2.5%), a wider cell (where the site was the same) by 0.01 eV (1.1%), and more held layers by 0.11 eV (10.4%), where the percentages are of those energies' mean size. By rev-vdW-DF2's static energies this ending would take up more Al even at the film's Al-poor limit, so a lone fragment here binds to a face that would probably be partly covered. The film is taken to be this form of the crystal, though it may grow in another, or be amorphous.", "method": "Plane-wave PAW DFT in our DFT code. rev-vdW-DF2 made the structures and vibrations, from starts that learned potentials proposed, and r²SCAN+rVV10, optB88-vdW and RPBE are single points on those structures. optB88-vdW is close kin to rev-vdW-DF2, so their agreement shows little, and RPBE has no dispersion, so it binds large fragments too weakly. A star marks what is adsorbed. Each fragment is alone in its cell on a clean face, where a film that grows is crowded and rough. Energies are electronic, with no zero-point energy unless they say so. The slab is Al64Cu32, with its lowest 40 atoms held, in a cell of 1.88 nm² by 25 Å, with a dipole correction. Its k-mesh is 2×2 shifted for structures and 2×2 shifted for energies, which are extrapolated from a Gaussian smearing of 0.2 eV. Each energy had a search for lower electronic states. rev-vdW-DF2's also tested for a magnet, and the other methods have spin only where it found one. Wavenumbers are with the slab held still, so by the reduced mass the stretch of a bond to one of its atoms is too low, by up to about half where that atom is much the lighter. Reactants and products are each at their lowest found, and apart, from runs that aren't among those timed here. Free molecules and solids were relaxed in rev-vdW-DF2 too, in cells and meshes of their own, and each method has one cutoff for them and the slab. Atoms count as bonded within 1.22 times the sum of their covalent radii plus 0.1 Å, and hollows of different stacking aren't told apart.", "search": "The learned potential PET-MAD began 32 scans, and refined the lowest, which it also tried at 24 other places. Another learned potential climbed from 32 copies of the lowest tops. DFT tried 2 of the lowest paths, and a lower one may exist. Moves between sites and conformers are taken to be faster than the step. One calculator jumped between all these structures, which is the likely cause of any warning on its trajectory's energy.", "known_errors": ["Against 15 barriers of small molecules on Ru, Rh, Ir and NiAl, derived from measurements (three are those of functionals that match molecular beams, one of them RPBE), the mean absolute error was 0.41 eV (46% of the mean size) in rev-vdW-DF2, 0.50 (55%) in r²SCAN+rVV10, 0.35 (39%) in optB88-vdW and 0.16 (18%) in RPBE. On average rev-vdW-DF2 put the 7 from the gas 0.56 eV (77%) too low, the 5 splittings on the surface 0.29 eV (31%) too low and the 3 recombinations 0.28 eV (22%) too high. In rev-vdW-DF2, 29 differences between them of over 0.2 eV (0.87 on average) were 58% off, and 86% had the right sign. So rev-vdW-DF2 missed our pass mark (0.2 eV and 25%, with differences under 50% off and 85% right in sign). RPBE met it. Trends between faces are barely tested. No measured case had a halogen, a precursor or a large ligand, or was on Mo or a silicide.", "In all 26 whole reactions that were checked against tabulated enthalpies (of metal halides, carbonyls and RuO₄), all four methods put the way from the gaseous precursor to the film too far uphill, by a mean 1.6 to 1.9 eV a molecule (47% to 57% of the mean size). Their spread doesn't show this error, and how it's shared among the steps is unknown.", "A random 162 steps were searched again on PET-MAD alone, about three times as hard and from another seed. In rev-vdW-DF2 its top was over 0.1 eV lower (about 14% of a typical barrier) in 24, and that much higher in 11. Only 10 of the lower ones were converged saddles that lead to the products, and those were at most 0.5 eV lower.", "As a test of the program alone, VASP made r²SCAN+rVV10 single points on the same structures for 1099 steps of smaller fragments without spin. Its barriers differed from our DFT code's by a mean 0.004 eV (0.6% of their mean size), and by at most 0.03."], "outcome": "The top is a saddle that was converged on DFT's forces, with a negative curvature along its mode. DFT relaxations from its two sides gave the structures before and after it. Those could stop at 0.05 eV/Å, so either may be a shelf and no true minimum.", "top_above_the_reactants_eV": {"rev-vdW-DF2": 0.31, "r²SCAN+rVV10": 0.35, "optB88-vdW": 0.36, "RPBE": 0.26, "range": "0.10 eV, 31% of their mean size (0.05 eV without RPBE)"}, "top_above_the_free_molecule_eV": {"rev-vdW-DF2": -2.04, "r²SCAN+rVV10": -2.32, "optB88-vdW": -2.05, "RPBE": -0.19, "range": "2.13 eV, 129% of their mean size (0.28 eV without RPBE)", "signs": "agree"}, "reaction_energy_eV": {"rev-vdW-DF2": 0.05, "r²SCAN+rVV10": -0.01, "optB88-vdW": 0.16, "RPBE": -0.01, "range": "0.17 eV, of values near zero (0.17 eV without RPBE)", "signs": "too near zero to tell"}, "rates": {"about": "By transition-state theory, at kT/h over the highest in free energy of the top and the two sides, with no tunnelling, diffusion or count of equivalent paths. Where two fragments meet, a constant is per site, and is to be multiplied by both coverages. The adsorbate's atoms vibrate harmonically on a rigid slab, with imaginary modes and those under 50 cm⁻¹ raised to that, which understates the entropy of what is loosely bound.", "°C": [200, 300, 400], "forward": {"rev-vdW-DF2_zero_point_change_to_the_top_eV": -0.03, "rev-vdW-DF2_prefactor_over_the_top_at_300_°C_per_s": "1.2e+13", "log10_rate_constant_per_s": {"rev-vdW-DF2": [10.0, 10.6, 11.0], "r²SCAN+rVV10": [9.7, 10.3, 10.7], "optB88-vdW": [9.6, 10.2, 10.7], "RPBE": [10.6, 11.1, 11.4], "range": [1.0, 0.9, 0.7], "range_without_RPBE": [0.4, 0.4, 0.3]}}, "backward": {"rev-vdW-DF2_zero_point_change_to_the_top_eV": 0.0, "rev-vdW-DF2_prefactor_over_the_top_at_300_°C_per_s": "2.2e+12", "log10_rate_constant_per_s": {"rev-vdW-DF2": [9.5, 10.0, 10.3], "r²SCAN+rVV10": [8.5, 9.1, 9.6], "optB88-vdW": [10.2, 10.6, 10.9], "RPBE": [9.5, 10.0, 10.3], "range": [1.7, 1.5, 1.3], "range_without_RPBE": [1.7, 1.5, 1.3]}}, "from_the_gas": {"about": "Of an ideal gas that is trapped at every collision, and then either leaves or takes this step, on 15 sites a nm².", "collisions_per_site_and_s_at_10_Pa": [6000.0, 5500.0, 5000.0], "log10_chance_per_collision": {"rev-vdW-DF2": [0.0, 0.0, 0.0], "r²SCAN+rVV10": [0.0, 0.0, 0.0], "optB88-vdW": [0.0, 0.0, 0.0], "RPBE": [-6.1, -6.3, -6.4], "range": [6.1, 6.3, 6.4], "range_without_RPBE": [0.0, 0.0, 0.0]}}}, "in_rev-vdW-DF2": {"apart": {"Al(N(CH3)2)2(Cp)*": "Al to 1 Al and 1 Cu; N to 1 Al (×2); C to 1 Al", "Al(N(CH3)2)2*": "Al to 4 Al and 1 Cu; N to 1 Al (×2)", "(Cp)*": "C to 1 Al; C to 1 Cu"}, "along_the_path": {"before": {"eV_against_the_top_on_the_structures_mesh": -0.31, "parting_Al1–C26_Å": 2.17, "bonded": "Al to 1 Al and 1 Cu; N to 1 Al (×2); C to 1 Al"}, "top": {"eV_against_the_top_on_the_structures_mesh": 0.0, "parting_Al1–C26_Å": 3.31, "bonded": "Al to 2 Al and 1 Cu; N to 1 Al (×2); C to 1 Al (×2)"}, "after": {"eV_against_the_top_on_the_structures_mesh": -0.04, "parting_Al1–C26_Å": 4.11, "bonded": "Al to 4 Al and 1 Cu; N to 1 Al (×2); C to 1 Al (×2)"}}, "at_the_top": {"bonds_to_the_slab_Å": {"Al1–Cu(s)": [2.34], "Al1–Al(s)": [2.71, 3.12], "N6–Al(s)": [2.1], "N15–Al(s)": [2.08], "C20–Al(s)": [2.19], "C22–Al(s)": [2.42]}, "own_bonds_Å": {"Al1–N6": 1.95, "C2–N6": 1.49, "N6–C7": 1.49, "Al1–N15": 1.96, "C11–N15": 1.49, "N15–C16": 1.48, "C20–C22": 1.46, "C22–C24": 1.4, "C24–C26": 1.42, "C20–C28": 1.43, "C26–C28": 1.4}, "bader_charge_e": -0.74, "bader_charges_e": {"Al1": 1.76, "C2": 0.27, "N6": -1.52, "C7": 0.28, "C11": 0.28, "N15": -1.51, "C16": 0.3, "C20": -0.42, "C22": -0.22, "C24": -0.05, "C26": -0.09, "C28": -0.07}, "work_function_eV": {"clean": 4.58, "with_it": 3.8}, "d_band_centre_of_the_bonded_atoms_when_clean_eV": -3.3, "largest_move_of_a_slab_atom_Å": 0.47, "wavenumbers_cm-1": "44 53 67 73 85 104 117 130 138 154 164 175 187 209 236 237 243 252 268 291 310 340 362 396 404 493 529 561 593 716 728 770 813 822 839 866 867 878 972 1003 1006 1014 1046 1054 1072 1075 1083 1091 1111 1129 1134 1197 1202 1231 1319 1356 1380 1385 1402 1404 1410 1412 1421 1428 1433 1439 1447 1450 1453 1458 2902 2902 2906 2913 2957 2963 2965 2972 2999 3004 3006 3011 3022 3075 3095 3131 3134", "structure_Å": "Al1 0.00 0.00 1.30; C2 -2.17 -1.35 2.62; H3 -3.26 -1.42 2.79; H4 -1.66 -1.40 3.60; H5 -1.87 -2.21 2.01; N6 -1.85 -0.08 1.91; C7 -2.30 1.04 2.78; H8 -3.37 0.93 3.01; H9 -2.17 2.00 2.27; H10 -1.74 1.05 3.73; C11 2.41 0.98 2.64; H12 3.15 1.80 2.63; H13 2.83 0.13 2.09; H14 2.24 0.68 3.69; N15 1.14 1.43 2.00; C16 0.64 2.61 2.74; H17 -0.25 3.03 2.25; H18 0.39 2.33 3.78; H19 1.41 3.40 2.77; C20 1.74 -4.22 2.00; H21 1.64 -5.29 1.81; C22 3.02 -3.54 2.22; H23 4.00 -3.94 1.96; C24 2.75 -2.39 2.96; H25 3.51 -1.67 3.27; C26 1.36 -2.32 3.22; H27 0.87 -1.55 3.82; C28 0.74 -3.44 2.65; H29 -0.32 -3.70 2.69; Cu(s) 1.33 -0.93 -0.38; Al(s) 1.56 1.79 -0.01; Al(s) -2.87 0.05 0.08; Al(s) 1.98 -3.23 0.05"}}, "notes": ["Whatever has over nine atoms other than H is in a wider cell than the rest. Each energy is taken against its own cell's clean slab.", "No barrier was sought between the gas and its adsorbed state."], "doubts": ["Some of these results are doubtful; see the notes after them."], "notes_on_the_results": {"doubts": ["Al(N(CH3)2)2(Cp)* moves an atom of the slab by 0.96 Å, so it doesn't simply lie on the face as that was cut.", "On a rigid slab the saddle has no imaginary mode, so its lowest one is left out of the rates."]}, "run_times": ["a search for a fragment's poses with the learned potential PET-MAD (125 atoms): 1,402 s on 16 vCPUs (AMD EPYC).", "a search for a step's saddles with the learned potential PET-MAD (125 atoms): 903 s on 16 vCPUs (AMD EPYC).", "rev-vdW-DF2 search for a saddle and its ends in our DFT code, with the learned potential PET-MAD choosing the steps (125 atoms): 938 s on 16 vCPUs (AMD EPYC).", "rev-vdW-DF2 relaxation of a slab in our DFT code (96 atoms): 142 s on 16 vCPUs (Intel Xeon).", "rev-vdW-DF2 single point on a slab in our DFT code, with a search for lower electronic states, 3 runs (96 to 125 atoms): 40 to 323 s each on 16 vCPUs (Intel Xeon).", "r²SCAN+rVV10 single point on a slab in our DFT code, with a search for lower electronic states, 2 runs (96 to 125 atoms): 134 to 136 s each on 16 vCPUs (AMD EPYC, Intel Xeon).", "optB88-vdW single point on a slab in our DFT code, with a search for lower electronic states, 2 runs (96 to 125 atoms): 31 to 59 s each on 16 vCPUs (AMD EPYC).", "RPBE single point on a slab in our DFT code, with a search for lower electronic states, 2 runs (96 to 125 atoms): 27 to 44 s each on 16 vCPUs (AMD EPYC, Intel Xeon).", "searches for saddles and their ends with a learned potential, and not DFT (125 atoms): 35 s on one shared H100.", "rev-vdW-DF2 force constants of an adsorbate by finite differences in our DFT code, 5 runs (125 atoms): 752 to 2,319 s each on 16 vCPUs (AMD EPYC, Intel Xeon)."]}